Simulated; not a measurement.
{"formula": "FePd4Cu4", "space_group": "I4/mmm", "property": "optical response and colour of a metal", "method": {"name": "r²SCAN", "program": "dft", "known_error": "In our tests on 21 metals, its reflectance near 633 nm missed the measured one by 4 percentage points in the median, but by 19 to 28 in copper, TiN and AuAl₂, and in an earlier test by 38 in VN."}, "notes": ["The spectrum is that of independent particles, without local fields or spin–orbit coupling. The free electrons' damping isn't calculated, but taken as 0.1 eV. The transitions between bands are smeared by 0.1 eV, and their lifetimes, which would smooth peaks and dips, are left out.", "A reflectance is a flat surface's at normal incidence, and the colour is that of its mirror reflection in daylight. They and ε are means over polarisations. The film is free-standing and has that mean ε, and the sunlight is AM1.5G. The sphere is far smaller than the wavelength, and a value for a range is a mean over photon energy.", "r²SCAN puts the filled d bands of Cu too high, so any transitions from them begin too low, in a true metal by some tenths of an eV. These are the figures of the magnetic order that is given, and can change much with that order. The plasma energy and colour can be far off if the moments are false.", "The lowest plasmon is taken as the first energy at which ε₁ rises through zero with an ε₂ under 2, or under 5 if that zero is sharp.", "The remaining notes are on the crystal's structure and ground state.", "r²SCAN puts the magnetic metals Cr, Fe and Co too low in energy beside many of their compounds, so one that has been made can seem unstable, most of all where that element is among its competing phases.", "r²SCAN can give a metal moments that are too large, or that the real one lacks, and can choose the wrong order."], "structure": {"cell": {"a": 7.835, "c": 3.869}, "sites": [["Fe", "2a", 0, 0, 0], ["Pd", "8i", 0.3196, 0, 0], ["Cu", "8h", 0.3368, 0.3368, 0]], "relaxed_in": "r²SCAN", "starting_structure": "a calculated one from the Alexandria database"}, "values": {"unscreened_plasma_energy_of_free_electrons_eV": 5.75, "least_unscreened_plasma_energy_over_polarisations_eV": 5.67, "polarisation_of_plasmon_and_onset": "none, as they are those of the mean ε", "lowest_plasmon_eV": null, "interband_onset_eV": null, "reflectance_percent": {"450 nm": 61, "550 nm": 65, "633 nm": 67, "650 nm": 67}, "permittivity_at_633_nm": {"ε1": -12, "ε2": 23}, "interband_ε2": {"0.5 eV": 49, "0.75 eV": 33, "1 eV": 33, "1.25 eV": 34, "1.5 eV": 32, "2 eV": 22, "3 eV": 10, "5 eV": 4.9}, "plasmonic_quality_−ε1/ε2_at_633_nm": 0.52, "colour_CIELAB": {"L*": 85, "a*": -1, "b*": 4, "C*": 4}, "sunlight_absorbed_by_an_opaque_piece_percent": 32, "daylight_through_a_10_nm_film_percent": 21, "width_of_hyperbolic_range_eV": 0.0, "absorption_of_a_small_sphere_in_water_um2_per_um3": {"400 to 700 nm": 16, "700 to 1350 nm": 4.1}, "mean_interband_ε2_from_800_to_2500_nm": 35}, "ground_state": {"method": "r²SCAN", "program": "dft", "energy_above_hull_meV_per_atom": 41, "magnetic_order": "ferromagnetic"}, "notes_on_the_results": {"notes": ["The free electrons' plasma energy is 5.75 eV (5.7 across c and 5.9 along c). The mean ε₁ first rises through zero at 7.83 eV, but with an ε₂ of 2.4 that is too damped to count as a plasmon. With such a loss a zero counts only if its width is under a fifth of its energy, and this one's width is 4.16 eV. The mean ε has no plasmon up to 24 eV.", "The mean ε₂ of the transitions between bands is already over 1 at 0.3 eV, the lowest energy that is looked at, so no onset is given.", "At 633 nm, depending on the polarisation, it reflects 69% across c and 63% along c, a contrast of 5 points by the unrounded values.", "The absorption of a small sphere of it in water has no strong, clear peak between 0.5 and 5 eV, but rises to 99 μm² per μm³ by 5 eV. The sphere's plasmon needs ε₁ near −3.5 and a small ε₂."]}, "run_times": {"this_property": ["r²SCAN single point with independent-particle optics (9 atoms, 1,280 k-points, 640-point k-mesh for the optics, 149 bands, k·p interpolation between the k-points, spin-polarised): 63 s on 16 vCPUs (AMD EPYC)."]}}